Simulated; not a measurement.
{"formula": "AgGeTeO6", "space_group": "C2/c", "property": "band gap and magnetic moments under pressure", "method": {"name": "r²SCAN, from cells of slightly less and more volume with the shape and atoms relaxed, at 0 K", "program": "dft", "known_error": "In our tests of r²SCAN on nine mostly stiff crystals without moments, the gap's dE/d ln V was on average 1.0 eV from the measured one and its dE/dP 7 meV per GPa, though a soft crystal's error per GPa can be many times that, and those tests say nothing of a magnet's slopes."}, "notes": ["The slopes leave out spin–orbit coupling, which can change them.", "The remaining notes are on the crystal's structure and ground state.", "r²SCAN can choose the wrong magnetic order, or give one to a crystal that really has none."], "caution": "Some of these results are doubtful; see the notes after them.", "values": {"gap_slope_with_pressure_meV_per_GPa": 3.6, "gap_slope_with_log_volume_eV": -0.37, "least_direct_gap_slope_with_log_volume_eV": -0.34, "log_moment_slope_with_log_volume": -0.14, "hydrostatic_bulk_modulus_GPa": 100}, "structure": {"cell": {"a": 5.027, "b": 8.854, "c": 9.692, "beta": 93.04}, "sites": [["Ag", "4a", 0, 0, 0], ["Ge", "4e", 0, 0.3635, 0.25], ["Te", "4e", 0, 0.6972, 0.25], ["O", "8f", 0.1408, 0.4734, 0.8577], ["O", "8f", 0.1939, 0.2201, 0.3556], ["O", "8f", 0.1968, 0.154, 0.8622]], "relaxed_in": "r²SCAN", "starting_structure": "a calculated one from the Alexandria database"}, "ground_state": {"method": "r²SCAN", "program": "dft", "energy_above_hull_meV_per_atom": 7, "band_gap_eV": 0.71, "band_gap_with_spin_orbit_eV": 0.7, "magnetic_order": "antiferromagnetic", "kind_of_order_is_decided_in_this_method": false}, "notes_on_the_results": {"notes": ["With 2% less and more volume (steps of 0.02 in ln V), and the shape and atoms relaxed, in the same magnetic order, the pressure changes by +2.15 and −1.86 GPa, which is a bulk modulus of 100 GPa. Each 1% of volume changes a by 0.14%, b by 0.18% and c by 0.70%, and the angles too.", "The r²SCAN gap changes by +4 meV when squeezed and by −10 meV when stretched, so dE/d ln V is −0.37 eV and dE/dP is 3.6 meV per GPa. The two sides differ, so that slope is rough.", "The least direct gap changes by +3 meV when squeezed and by −11 meV when stretched, so its dE/d ln V is −0.34 eV and its dE/dP is 3.4 meV per GPa. The two sides differ, so that slope is rough.", "The integral of the spin density's size, which is 0.11 μB per atom, changes by +0.25% when squeezed and by −0.30% when stretched, so d ln m/d ln V is −0.14.", "A slope of under 1 eV in the volume is within the method's error, so even its sign is unsure.", "The remaining notes are on the crystal's structure and ground state.", "The crystal's relaxation began in space group P-31c with 18 atoms in the primitive cell, and didn't keep that symmetry.", "The magnetic order is undecided, since the states that were compared may fill their orbitals differently.", "Against the structure on which the magnetic orders were first compared, the lowest one's relaxation strains the crystal by up to 2.9% and shifts atoms by up to 0.30 Å.", "Without a U, the gap in r²SCAN of a compound with moments on an open d shell can be several times too narrow."]}, "run_times": {"this_property": ["r²SCAN relaxation in a fixed cell, 9 runs (36 atoms, 90 k-points, spin-polarised): from 30 s (2 steps) to 67 s (5 steps) on 16 vCPUs (AMD EPYC), summing to 8.1 min.", "r²SCAN single point with band energies, 3 runs (36 atoms, 90 k-points, bands at 57 k-points, spin-polarised): 41 to 56 s each on 16 vCPUs (AMD EPYC), summing to 2.5 min.", "Together these used 2.8 vCPU-hours."]}}